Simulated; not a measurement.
{"material": "amorphous Si₅₁B₂₅Zn₂₄ oxide", "nominal_atomic_percent": {"B": 9.49, "O": 62.05, "Si": 19.35, "Zn": 9.11}, "how_its_cells_were_made": "The learned potential PET-MAD-S 1.6 cooled 6 melts of about 101 atoms (starting temperature 4100 to 4400 K) at 110 to 120 K/ps, with its pressure corrected to DFT's, to 45% of their starting temperature, and then to 300 K in a few ps. VASP, in r²SCAN+rVV10 without spin, then relaxed each glass's atoms and volume at 0 K. Springs kept the hot anions from pairing. So fast a quench leaves more disorder than a real glass has, and the composition may really crystallise or unmix.", "cell": "Number 6 of 6. One cell's values scatter about the glass's.", "atoms_in_the_cell": {"B": 10, "O": 62, "Si": 19, "Zn": 9}, "structure": {"method": "A learned potential's quench, last relaxed in r²SCAN+rVV10 by our DFT code.", "cubic_cell_side_angstrom": 10.92, "positions_angstrom": {"B": [[10.07, 7.84, 10.08], [3.26, 0.69, 8.71], [2.02, 6.68, 4.62], [6.63, 6.6, 8.86], [3.87, 10.2, 6.75], [3.53, 7.73, 9.49], [5.09, 10.64, 2.16], [1.35, 10.63, 10.03], [10.48, 4.81, 2.81], [4.31, 3.91, 6.68]], "O": [[6.89, 6.31, 10.18], [1.25, 6.1, 5.58], [5.14, 9.85, 7.18], [8.52, 4.76, 6.21], [4.68, 3.7, 7.98], [10.72, 3.54, 2.41], [5.16, 3.57, 5.67], [1.59, 10.08, 0.27], [6.78, 5.7, 7.86], [10.22, 1.09, 1.65], [10.82, 5.89, 2.05], [1.15, 10.37, 3.58], [2.99, 10.86, 7.61], [10.69, 7.9, 0.38], [6.52, 10.31, 9.45], [2.29, 0.87, 9.66], [6.99, 4.19, 1.32], [3.46, 1.81, 4.8], [4.22, 8.93, 9.46], [3.13, 6.06, 4.16], [3.12, 4.5, 6.46], [10.29, 8.38, 2.92], [3.84, 10.66, 2.61], [8.32, 2.18, 0.31], [0.5, 0.99, 6.09], [1.56, 5.92, 10.54], [7.81, 1.3, 2.75], [0.66, 3.59, 6.24], [0.38, 10.3, 9.16], [3.43, 4.02, 10.51], [0.37, 2.82, 10.79], [1.82, 1.9, 1.71], [5.53, 5.55, 3.06], [6.35, 7.87, 8.41], [8.49, 6.97, 1.43], [9.73, 2.24, 7.74], [3.37, 9.94, 5.54], [8.21, 10.52, 4.66], [10.72, 7.32, 9.0], [5.47, 0.01, 0.87], [4.01, 6.67, 10.21], [6.01, 2.98, 10.18], [6.83, 2.21, 7.87], [3.31, 5.71, 1.62], [9.43, 2.58, 5.15], [1.14, 5.32, 8.06], [6.16, 1.29, 4.86], [4.42, 7.89, 2.76], [2.4, 7.63, 8.72], [6.09, 10.28, 3.08], [8.16, 10.59, 0.66], [8.73, 8.09, 9.98], [8.39, 4.1, 9.71], [9.86, 5.02, 4.01], [6.56, 8.56, 0.51], [8.99, 10.28, 7.13], [5.27, 2.94, 3.07], [8.03, 8.13, 5.71], [7.5, 3.98, 3.88], [4.48, 1.27, 8.89], [1.66, 7.93, 4.16], [10.48, 9.22, 5.38]], "Si": [[5.47, 2.52, 8.74], [0.43, 8.99, 4.0], [0.31, 2.36, 1.43], [10.08, 7.3, 1.74], [8.87, 9.46, 5.71], [4.92, 2.36, 4.57], [1.57, 4.86, 6.58], [4.12, 6.35, 2.86], [5.56, 9.25, 8.63], [10.57, 2.34, 6.31], [1.22, 6.55, 9.1], [6.31, 4.16, 2.8], [3.1, 5.5, 0.04], [8.81, 4.06, 4.79], [7.39, 3.47, 10.85], [8.63, 1.03, 1.4], [6.69, 10.13, 0.16], [7.07, 0.39, 3.87], [7.66, 7.45, 0.13]], "Zn": [[2.09, 0.58, 4.91], [2.47, 2.5, 10.84], [0.07, 10.58, 7.4], [9.98, 2.98, 9.52], [8.07, 0.88, 7.59], [3.91, 9.16, 3.95], [2.08, 10.86, 1.87], [7.76, 6.52, 6.41], [7.75, 4.0, 7.82]]}}, "density": {"method": "The volume that VASP's r²SCAN+rVV10 gave after the learned potential's quench.", "known_error": "It was 4% from the measured density (root mean square) in 45 oxide glasses and dense films.", "g_per_cm3": 2.83}, "thermal_conductivity": {"method": "Calculated by the harmonic theory of Allen and Feldman, in r²SCAN+rVV10 without spin, by our plane-wave PAW DFT code. That relaxed the cell's atoms again at its volume, to 0.003 eV/Å, and found its force constants by perturbation theory, at 500 eV and Γ. They were interpolated to 4×4×4 wavevectors, with the long-ranged forces of the Born charges. A mode's diffusivity sums its couplings to the others by the heat flux, and we gave that sum's delta function a Gaussian's standard deviation of 1.5 meV, which is four spacings of the lower half of the modes. The modes have Bose–Einstein statistics, and the structure is frozen at every temperature. Anharmonicity, the long free paths of sound waves, any electrons' heat and a film's interfaces are left out.", "known_error": "It usually reads low, and it failed its check on films. For about 55 bulk oxide glasses at room temperature, it gave a median 0.8 of the measured value, and 0.65 to 1.1 for eight in ten. About a quarter of those were measured as diffusivities, which we multiplied by our own heat capacities. For 19 oxide and nitride films the median was 0.8 too, but that range was 0.5 to 1.6, and it predicted the changes between one laboratory's films no better than assuming none. In–Zn and In–Ga–Zn oxides read 0.45 to 0.75, and no oxide of Hf or Zr could be checked. Other temperatures are nearly unchecked, and the cold values can be much lower still, as Si₃N₄'s was at 100 K.", "at_300_k_w_per_m_k": 0.705, "along_x_y_and_z_at_300_k_w_per_m_k": [0.674, 0.703, 0.739], "by_temperature_w_per_m_k": {"100 K": 0.392, "150 K": 0.514, "200 K": 0.598, "250 K": 0.659, "300 K": 0.705, "400 K": 0.771, "500 K": 0.814, "600 K": 0.843}}, "dielectric_response": {"method": "Perturbation theory in r²SCAN+rVV10 by our DFT code, on a shifted 2×2×2 mesh, with the ions' part from the harmonic modes at Γ. One soft mode can dominate that part in a cell.", "known_error": "These weren't themselves checked against measurements. In 356 oxide cells both constants were a median 2% above those of a method in VASP, whose static constant erred by about 25% against measured oxides. That one was 1.6 to 1.8 times too high for five of nine films with much La or Zr, and only 0.4 to 0.6 of the four highest measured constants, those of Nb₂O₅, SrTa₂O₆, LaLuO₃ and a bismuth borate.", "electronic_dielectric_constant": 2.46, "static_dielectric_constant": 5.57, "mean_born_charges_e": {"B": 2.22, "O": -1.65, "Si": 3.27, "Zn": 1.98}}, "run_times": ["r²SCAN+rVV10 relaxation, perturbation theory with a field and Allen–Feldman sums in our DFT code (100 atoms): 440 s on 16 vCPUs (AMD EPYC)."]}